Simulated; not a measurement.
{"formula": "Ta6CrAl", "space_group": "Pm-3", "property": "Bader charges", "method": {"name": "r²SCAN, with Bader's analysis of the density", "program": "our DFT code", "known_error": "In our tests on over 100 crystals, our DFT code's and VASP's mean charges of an element differed by 0.01 e in the median, and by about 0.3 e at most, in perchlorates, where our DFT code's match a calculation with all the electrons."}, "notes": ["A Bader charge is not an oxidation state: in a salt it's usually smaller, and in an alloy it also counts how the atoms share the space.", "Our own script averages the atoms' charges, and gives any maximum of the density on a bond between two like atoms of a non-metal or metalloid to those atoms.", "Electrons between the atoms, as in an electride, count as an atom's unless the density has a maximum there.", "The values leave out spin–orbit coupling.", "The remaining notes are on the crystal's structure and ground state.", "r²SCAN puts the magnetic metals Cr, Fe and Co too low in energy beside many of their compounds, so one that has been made can seem unstable, most of all where that element is among its competing phases.", "r²SCAN can give a metal moments that are too large, or that the real one lacks, and can choose the wrong order."], "structure": {"cell": {"a": 5.159}, "sites": [["Ta", "6f", 0.2471, 0, 0.5], ["Cr", "1a", 0, 0, 0], ["Al", "1b", 0.5, 0.5, 0.5]], "relaxed_in": "r²SCAN", "starting_structure": "a guess, made by putting other elements into a known structure and scaling its cell"}, "values": {"mean_charges_e": {"Ta": 0.04, "Cr": -0.2, "Al": -0.02}, "mean_basin_volumes_Å3": {"Ta": 18.2, "Cr": 14.5, "Al": 14.0}}, "ground_state": {"method": "r²SCAN", "program": "our DFT code", "energy_above_hull_meV_per_atom": 56, "magnetic_order": "ferromagnetic"}, "run_times": {"this_property": ["Our DFT code, r²SCAN single point with Bader charges (8 atoms, 686 k-points, spin-polarised): 64 s on 4 vCPUs (AMD EPYC)."]}}